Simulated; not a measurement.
{"material": "amorphous B₅₅C₂₈H₁₇ at 2.052 g/cm³", "nominal_atomic_percent": {"B": 55.0, "C": 28.0, "H": 17.0}, "how_its_cells_were_made": "Learned potentials (NEPs) cooled 6 melts of about 112 atoms (starting temperature 3000 to 3300 K) at 26 to 450 K/ps, at the stated density. Of several coolings of each, the amorphous one of lowest energy was annealed by the learned potential PET-MAD. The amorphous ones were 6 from NEP89. VASP, in r²SCAN+rVV10 without spin, then relaxed each glass's atoms at 0 K. Springs hindered gas molecules from forming while it was hot. The density is an input. So fast a quench leaves far more dangling bonds than a real film has, and the composition may really crystallise or unmix.", "cell": "Number 1 of 6. One cell's values scatter about the glass's.", "atoms_in_the_cell": {"B": 63, "C": 32, "H": 19}, "structure": {"method": "A learned potential's quench, last relaxed in r²SCAN+rVV10 by our DFT code.", "cubic_cell_side_angstrom": 9.574, "positions_angstrom": {"B": [[3.86, 9.06, 5.18], [7.29, 2.68, 2.95], [2.24, 7.01, 6.5], [1.2, 2.16, 1.3], [8.27, 2.72, 1.41], [3.78, 6.04, 6.0], [8.14, 9.25, 4.93], [9.5, 6.44, 3.54], [1.65, 8.92, 0.86], [6.72, 8.55, 0.34], [0.33, 5.8, 1.78], [3.91, 3.45, 0.62], [2.92, 3.12, 6.76], [3.38, 3.8, 4.26], [2.42, 8.45, 3.95], [3.37, 8.8, 0.97], [9.01, 5.47, 6.72], [4.89, 2.45, 9.26], [5.78, 6.57, 1.91], [3.23, 7.39, 5.09], [0.54, 8.28, 6.28], [6.67, 1.16, 3.34], [8.09, 1.29, 2.53], [2.55, 9.26, 7.68], [1.88, 3.18, 8.16], [5.07, 3.74, 3.51], [2.3, 1.7, 6.02], [3.97, 0.37, 2.17], [3.52, 2.72, 8.36], [0.66, 7.76, 1.3], [1.2, 5.42, 4.05], [9.46, 4.43, 5.37], [2.5, 1.49, 2.59], [2.39, 0.37, 5.02], [4.56, 2.01, 1.45], [7.43, 4.67, 8.42], [2.43, 9.16, 2.39], [1.01, 8.87, 4.76], [2.08, 4.13, 1.85], [5.65, 5.12, 4.16], [4.02, 0.69, 3.8], [5.57, 2.36, 2.78], [3.89, 5.22, 2.71], [6.37, 2.4, 8.58], [7.75, 8.82, 7.47], [1.05, 0.59, 1.98], [5.49, 5.9, 5.96], [4.4, 0.53, 0.47], [4.8, 6.87, 4.62], [3.08, 4.46, 5.85], [6.26, 3.44, 6.31], [1.09, 5.64, 5.84], [5.57, 8.83, 5.01], [7.63, 7.34, 5.43], [1.07, 0.82, 0.2], [0.68, 4.89, 9.0], [2.23, 2.04, 9.47], [6.36, 1.03, 5.87], [2.66, 0.25, 9.24], [4.04, 1.8, 6.69], [2.84, 1.98, 4.19], [4.57, 2.35, 4.4], [1.49, 7.13, 4.77]], "C": [[1.32, 2.6, 6.82], [3.28, 0.38, 6.48], [5.32, 2.26, 5.84], [6.73, 0.2, 4.57], [8.54, 2.74, 7.15], [4.48, 4.71, 1.28], [0.12, 3.31, 1.65], [2.73, 2.71, 1.36], [5.54, 5.47, 0.84], [0.8, 4.6, 1.03], [6.76, 0.39, 7.17], [6.49, 7.93, 1.73], [1.59, 8.08, 7.44], [9.36, 0.52, 2.85], [8.16, 6.36, 4.36], [5.62, 9.52, 9.26], [0.01, 3.2, 6.35], [8.03, 5.26, 5.45], [7.96, 8.48, 9.0], [2.31, 5.43, 6.85], [8.53, 8.32, 6.25], [9.36, 9.48, 4.05], [2.02, 4.95, 8.27], [6.06, 7.4, 5.65], [6.3, 0.88, 8.37], [2.45, 4.75, 3.21], [7.22, 3.31, 7.63], [6.55, 4.79, 5.59], [6.1, 5.43, 9.01], [5.02, 6.26, 3.25], [9.37, 7.08, 2.14], [8.87, 5.32, 8.29]], "H": [[7.81, 3.49, 3.66], [8.78, 6.33, 8.71], [2.86, 5.16, 8.93], [3.85, 7.73, 0.74], [8.85, 1.9, 7.77], [5.89, 8.6, 2.36], [5.67, 7.76, 6.62], [0.17, 3.41, 2.75], [0.13, 0.81, 9.05], [6.28, 6.47, 8.72], [7.07, 0.52, 2.22], [7.81, 2.54, 0.3], [8.4, 9.43, 9.37], [7.44, 6.11, 3.58], [7.47, 7.82, 2.23], [8.7, 7.74, 9.26], [5.3, 5.05, 8.37], [5.21, 8.7, 8.63], [1.18, 7.66, 8.35]]}}, "density": {"method": "It's an input.", "g_per_cm3": 2.05}, "pressure": {"method": "The static pressure at that density, in r²SCAN+rVV10 by our DFT code.", "known_error": "It was within 1.5 GPa of VASP's in 19 films. It depends on the quench, and isn't a prediction of a deposited film's stress.", "gpa": 2.5}, "thermal_conductivity": {"method": "Calculated by the harmonic theory of Allen and Feldman, in r²SCAN+rVV10 without spin, by our plane-wave PAW DFT code. That relaxed the cell's atoms again at its volume, to 0.003 eV/Å, and found its force constants by perturbation theory, at 500 eV and the k-point (¼, ¼, ¼). They were interpolated to 4×4×4 wavevectors, with the long-ranged forces of the Born charges. A mode's diffusivity sums its couplings to the others by the heat flux, and we gave that sum's delta function a Gaussian's standard deviation of 2.1 meV, which is four spacings of the lower half of the modes. The modes have Bose–Einstein statistics, and the structure is frozen at every temperature. Anharmonicity, the long free paths of sound waves, any electrons' heat and a film's interfaces are left out.", "known_error": "It failed its check, and can read far too low. For 17 films of silicon nitride, silicon and carbon at room temperature, it gave a median 0.7 of the measured value, and 0.4 to 1.0 for eight in ten. It told them apart no better than one constant does. Hydrogenated silicon came out at a third of the measured value, and a bulk diamond-like carbon at under a tenth. Three carbon films read 0.8 to 1.5 at room temperature, and 0.4 to 0.9 at 100 K.", "cautions": ["Some of these results are doubtful; see the notes after them."], "at_300_k_w_per_m_k": 1.32, "along_x_y_and_z_at_300_k_w_per_m_k": [1.5, 1.15, 1.31], "by_temperature_w_per_m_k": {"100 K": 0.411, "150 K": 0.699, "200 K": 0.953, "250 K": 1.16, "300 K": 1.32, "400 K": 1.54, "500 K": 1.68, "600 K": 1.77}, "notes_on_the_results": {"cautions": ["In this cell, halving or doubling the Gaussian changes the value at 100 K by 18%."]}}, "dielectric_response": {"method": "Perturbation theory in r²SCAN+rVV10 by our DFT code, on a shifted 2×2×2 mesh, with the ions' part from the harmonic modes at Γ. One soft mode can dominate that part in a cell.", "known_error": "These weren't checked against measurements, and defect levels in a quenched cell's gap can inflate them. In 16 cells the electronic constant was a median 7% above that of a method in VASP, and the static one 11%.", "electronic_dielectric_constant": 11.2, "static_dielectric_constant": 16.1, "mean_born_charges_e": {"B": 0.61, "C": -1.17, "H": -0.05}}, "run_times": ["r²SCAN+rVV10 relaxation, perturbation theory with a field and Allen–Feldman sums in our DFT code (114 atoms): 459 s on 16 vCPUs (AMD EPYC)."]}